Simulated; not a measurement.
{"formula": "MgHf2Co2", "space_group": "P4/mbm", "property": "orbital make-up of the electronic states", "method": {"name": "r²SCAN, with Löwdin's projections of the states", "program": "our DFT code", "known_error": "In our tests on 61 crystals, our DFT code and VASP agreed within 0.05 eV on a centre and 1 point on a share nine times in ten, but another choice of orbitals often changes a share by 10 to 60% of itself, and typically moves a centre by 0.1 eV, or by 0.3 for an early metal's d and 0.7 for a metal's p."}, "notes": ["Our DFT code projects the states on free atoms' orbitals, made orthogonal by Löwdin's method, and our own script averages over energy, so counts and shares are approximate.", "A shell's centre is the mean energy of the middle 80% of its filled states, over all its element's atoms, and its marks are the means around their 10% and 90% points. Its count includes its share of the bonds, so a formally empty shell has one too.", "Energies are from the Fermi level, and states are counted down to −12 eV, or −17 for Hf 5d. A shell may have gaps between its marks, so its centre is a mean and needn't be a level. Weight in a distant band can pull a mark far out, and the centre too.", "Densities of states are of both spins, and are converged to about 5%, except beside narrow peaks and in dips. Those at the Fermi level are averaged over about 0.1 eV, so beside a steep edge they take in its tail.", "The rest of the states lies in shells that aren't named, such as most elements' outer s, or in no orbital, as between the atoms. Most metals' empty p shells aren't projected on, so their neighbours' counts and shares take in part of that weight.", "These states are calculated without spin–orbit coupling, which would split Hf 5d.", "The remaining notes are on the crystal's structure and ground state.", "r²SCAN puts the magnetic metals Cr, Fe and Co too low in energy beside many of their compounds, so one that has been made can seem unstable, most of all where that element is among its competing phases.", "r²SCAN can give a metal moments that are too large, or that the real one lacks, and can choose the wrong order."], "structure": {"cell": {"a": 7.294, "c": 3.133}, "sites": [["Mg", "2a", 0, 0, 0], ["Hf", "4h", 0.1565, 0.6565, 0.5], ["Co", "4g", 0.3631, 0.8631, 0]], "relaxed_in": "r²SCAN", "starting_structure": "a calculated one from the Alexandria database"}, "values": {"filled_shells": {"Hf 5d": {"electrons_per_atom": 3.3, "centre_eV": -2.25, "lower_mark_eV": -4.0, "upper_mark_eV": -0.5}, "Co 3d": {"electrons_per_atom": 7.9, "centre_eV": -1.87, "lower_mark_eV": -3.2, "upper_mark_eV": -0.8}}, "states_at_the_fermi_level_per_eV_per_atom": 0.86, "mean_states_per_eV_per_atom_in_ranges_from_the_fermi_level": {"−1.5 to 0 eV": 1.13, "−0.3 to 0 eV": 0.76, "0 to 0.3 eV": 0.9, "0 to 1.5 eV": 0.6}, "shares_at_the_fermi_level_percent": {"Hf 5d": 44, "Co 3d": 35, "the rest": 21}, "states_at_the_fermi_level_per_eV_per_atom_of_its_element": {"Hf 5d": 0.94, "Co 3d": 0.75}}, "ground_state": {"method": "r²SCAN", "program": "our DFT code", "energy_above_hull_meV_per_atom": 172, "magnetic_order": "antiferromagnetic"}, "notes_on_the_results": {"notes": ["Within 1.5 eV of the Fermi level the density of states, per eV and atom and averaged over about 0.1 eV, is highest (1.87) at −1.10 eV. It stays above half of that from −2.98 to −0.73 eV, which reaches beyond those 1.5 eV. Within 1.5 eV of the Fermi level it is lowest (0.34) at +0.90 eV."]}, "run_times": {"this_property": ["Our DFT code, r²SCAN single point with density of states (10 atoms, 275 k-points, 1,701-point k-mesh for the density of states, spin-polarised): 40 s on 16 vCPUs (AMD EPYC)."]}}